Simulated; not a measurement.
{"material": "amorphous SiO₂/largely crystalline HfO₂ with an oxide layer of 75% Ti and 25% Eu", "family": "dipole layers between amorphous silica and largely crystalline hafnia", "design": {"dopant": "Eu", "codopant": "Ti", "share": 75}, "added_cations_1e14_per_cm2": {"Eu": 1.81, "Ti": 5.44}, "method": "Learned potentials made this structure. NEP89 quenched the two films, and PET-MAD relaxed them, and then, with every mass set to 25 u, melted the middle of the stack at 5000 K, held it at 3200 K for 4.5 ps, cooled it to 1400 K in 9 ps and then to 100 K, and relaxed it. r²SCAN in VASP at 420 eV (PAW, Γ point, dipole correction) then relaxed it for up to 12 steps, towards 0.12 eV/Å. Atoms tagged 0 stayed where the potentials put them, and those tagged 2 moved as one body. A threshold shift is the vacuum step of a blank, which is the same stack with a layer of HfO₂, less this stack's. The learned potential is poor for open 4f shells, so it melted Y in place of Eu, and only the DFT relaxation tells the two apart. There Eu is trivalent, with its 4f electrons held in the core, so their levels are left out of the gap. Our DFT code has no PAW file of Eu, Gd or Yb with 4f in the core, so VASP calculated these cells. The undoped ones are our DFT code's.", "check_against_measurements": "This method missed its check: for six elements, differences between mean shifts were 0.32 V off, where 0.25 was allowed and predicting no change gives 0.44. That supports a large change's direction, and not its size. The other quantities are unchecked. No measured shift was compared for Eu. Measured with Ti alone, in other stacks: about +0.25 V for 1 nm of its oxide (Maeng et al., Applied Physics Letters 96, 082905, 2010).", "limits": "There is no silicon channel, gate metal or fixed charge, and the layer was put at the interface by hand. The potentials have no explicit long-range electrostatics. PET-MAD's energies favour large dipoles more than r²SCAN's do, so it probably exaggerates differences between layers. The slab's free faces can set its gap. The melt's height is fixed by an assumed volume for each oxide, which the added thickness mostly repeats.", "note": "This is one small glass. Its step scatters from glass to glass by 0.6 to 1.2 V, depending on the layer, so only the mean of many is a prediction. A state's shares are of its weight inside VASP's PAW spheres, and another division would give other shares.", "zero_of_the_shifts": "The blank only adds HfO₂ to HfO₂, which should shift nothing, yet its vacuum step lies 0.26 ± 0.05 V from that of the stack with no layer, for an unknown cause. So the zero of these shifts is unsure by about that much, and those from the blank were mostly more negative than the measured ones. This layer's mean shift is negative from the blank and positive from the stack with no layer, so the calculation doesn't show which way it moves a threshold.", "threshold_shift_of_all_cells_V": {"mean": -0.197, "standard_error": 0.057, "cells": 125, "mean_from_the_stack_with_no_layer": 0.061}, "r2SCAN": {"vacuum_step_hafnia_less_silica_eV": -1.622, "slab_gap_eV": 3.5, "highest_filled_state_shares": {"Si": 0.0, "O": 0.95, "Hf": 0.05, "Eu": 0.0, "Ti": 0.0}, "lowest_empty_state_shares": {"Si": 0.0, "O": 0.07, "Hf": 0.02, "Eu": 0.01, "Ti": 0.9}, "threshold_shift_V": 0.229, "largest_force_left_eV_per_angstrom": 0.183, "dopants": {"Eu": {"effective_coordination_number": 5.98, "oxygen_bond_angstrom": 2.316, "share_of_its_oxygens_on_Si": 0.0, "share_of_its_oxygens_on_Hf": 0.85}, "Ti": {"effective_coordination_number": 4.07, "oxygen_bond_angstrom": 1.847, "share_of_its_oxygens_on_Si": 0.27, "share_of_its_oxygens_on_Hf": 0.5}}, "Si_O_Si_bridges": 45, "oxygens_on_one_Si": 6, "O_O_bonds": 0}, "structure_from_the_learned_potentials": {"cell_angstrom": [10.5, 10.5, 29.0], "elements": "Si O O O O O O O O O Si Si O Si O O O O O Si O O Si Si Si O O Si O O O O O Si Si Si Si O O O Si O Si O O Si O Si O O O O O O O Si Si O O Si O Si Si O O Si O O O O O Si Hf Hf O Hf Hf O O O Hf O Hf O O O O O O O O O O O Hf Hf O O O O O O O O O O O Hf O O O Hf O Hf Hf O Hf O O Hf O Hf Hf O O Hf O O Hf O O Hf Hf O Hf O O O Hf O Hf O O Hf Eu O O O Ti O O O Ti O O Ti O O Ti O O O O Ti Ti O Eu", "tags": "01001000000011111010000110011010001111010101011010101011001001100001111011121212221222222221112211222112122112121211121212221112211121211112122111111111111111111111111", "positions_angstrom": [[1.001, 0.464, 6.31], [0.224, 9.354, 10.381], [0.733, 9.462, 5.684], [10.414, 1.648, 5.969], [4.351, 10.451, 13.101], [9.079, 9.995, 8.648], [3.467, 5.588, 7.523], [7.79, 6.24, 5.322], [2.524, 7.428, 5.697], [0.857, 7.606, 7.635], [3.625, 1.691, 6.774], [9.263, 5.832, 5.905], [0.587, 2.939, 12.174], [5.237, 9.984, 11.862], [7.943, 4.222, 12.51], [1.785, 5.297, 11.853], [7.22, 6.425, 11.666], [1.061, 4.887, 7.872], [9.46, 9.103, 13.076], [0.24, 6.236, 8.265], [2.949, 3.075, 7.261], [9.174, 3.035, 8.002], [0.988, 7.881, 6.033], [8.363, 5.299, 11.398], [4.058, 3.387, 10.625], [4.939, 6.402, 5.374], [7.831, 2.153, 5.944], [10.473, 1.523, 11.74], [0.444, 6.45, 9.833], [4.55, 7.909, 7.454], [4.791, 2.111, 9.973], [6.599, 3.22, 8.002], [0.977, 0.293, 7.916], [2.572, 4.368, 8.135], [1.899, 3.822, 12.538], [0.008, 10.499, 9.23], [0.681, 6.389, 11.428], [7.597, 8.749, 10.385], [10.41, 6.859, 5.313], [5.594, 8.407, 12.085], [3.802, 6.824, 6.489], [7.634, 2.323, 10.205], [9.294, 2.764, 6.378], [8.273, 4.746, 9.85], [5.089, 1.95, 6.106], [6.517, 7.688, 10.979], [2.978, 4.077, 9.642], [7.906, 3.385, 8.979], [0.786, 0.258, 12.396], [3.947, 0.714, 8.007], [6.675, 0.22, 11.648], [9.305, 6.053, 7.529], [0.013, 1.38, 10.107], [6.349, 5.993, 7.484], [5.224, 4.418, 11.061], [7.424, 1.65, 11.678], [7.565, 9.588, 8.978], [6.233, 4.165, 5.547], [1.033, 7.807, 12.135], [6.339, 5.727, 5.878], [6.504, 0.295, 8.752], [4.963, 0.665, 9.255], [0.231, 9.24, 12.038], [2.498, 0.951, 5.862], [7.126, 8.416, 7.959], [6.422, 2.822, 6.415], [9.533, 4.225, 5.653], [9.744, 5.884, 11.935], [5.611, 7.158, 9.75], [3.193, 3.031, 11.951], [4.514, 10.092, 10.388], [5.906, 7.376, 8.189], [3.57, 5.403, 18.33], [1.773, 2.733, 19.536], [1.736, 4.069, 17.977], [8.828, 7.046, 23.259], [5.318, 8.015, 19.557], [1.824, 8.3, 21.674], [4.476, 8.185, 15.314], [1.827, 0.326, 21.869], [3.577, 9.712, 22.158], [5.326, 8.3, 21.676], [0.097, 5.473, 18.318], [0.08, 5.896, 23.682], [3.577, 3.089, 23.629], [8.827, 5.574, 21.873], [0.077, 8.336, 23.631], [5.325, 3.05, 21.673], [7.073, 3.088, 23.628], [7.076, 8.339, 23.634], [3.578, 0.649, 23.683], [3.62, 9.451, 19.796], [3.536, 4.178, 19.98], [7.293, 8.746, 15.439], [3.577, 4.461, 22.158], [0.077, 9.711, 22.161], [0.145, 2.987, 15.831], [3.58, 6.888, 19.883], [0.078, 3.088, 23.627], [7.076, 0.649, 23.687], [1.827, 3.051, 21.673], [7.138, 1.642, 19.807], [0.058, 4.183, 19.998], [3.578, 5.898, 23.685], [1.707, 9.256, 17.886], [8.826, 8.3, 21.676], [5.329, 0.325, 21.869], [0.058, 0.075, 18.303], [6.955, 3.456, 15.996], [5.326, 5.575, 21.87], [8.466, 0.899, 15.063], [7.076, 9.711, 22.163], [9.006, 4.008, 17.902], [1.828, 7.046, 23.256], [5.338, 2.762, 19.534], [8.776, 9.45, 18.259], [7.075, 0.139, 18.443], [8.826, 0.324, 21.874], [1.887, 6.672, 17.99], [5.328, 1.796, 23.256], [7.12, 4.137, 19.983], [8.827, 1.797, 23.258], [5.326, 7.046, 23.259], [7.075, 5.9, 23.683], [5.369, 1.247, 18.071], [8.735, 2.557, 16.122], [0.567, 5.675, 16.107], [0.078, 0.649, 23.683], [1.828, 1.798, 23.256], [10.488, 1.606, 19.721], [3.542, 1.703, 19.682], [3.508, 0.283, 18.123], [7.075, 4.462, 22.158], [5.262, 4.101, 18.0], [0.078, 4.462, 22.157], [10.094, 9.341, 15.995], [1.74, 1.298, 17.994], [3.512, 4.816, 16.28], [8.823, 2.822, 19.58], [1.83, 5.576, 21.866], [8.849, 7.95, 19.577], [3.573, 8.34, 23.628], [8.826, 3.05, 21.674], [1.892, 8.028, 19.579], [1.196, 7.906, 16.074], [5.122, 6.76, 17.924], [8.762, 1.402, 17.795], [7.079, 6.961, 19.712], [5.383, 4.499, 15.81], [9.006, 6.675, 17.938], [0.177, 9.451, 19.992], [8.927, 1.454, 12.247], [6.109, 4.118, 12.624], [6.362, 6.04, 15.97], [3.633, 0.24, 16.124], [1.545, 4.185, 15.859], [6.945, 9.475, 20.067], [5.088, 4.473, 14.055], [8.806, 9.642, 14.78], [5.697, 9.165, 17.798], [2.048, 9.002, 14.499], [0.142, 6.896, 19.827], [6.32, 2.36, 12.652], [3.626, 9.726, 14.652], [5.904, 7.882, 16.27], [2.017, 4.031, 14.119], [7.17, 5.411, 18.127]]}, "structure_after_r2SCAN": {"cell_angstrom": [10.5, 10.5, 29.0], "elements": "Si O O O O O O O O O Si Si O Si O O O O O Si O O Si Si Si O O Si O O O O O Si Si Si Si O O O Si O Si O O Si O Si O O O O O O O Si Si O O Si O Si Si O O Si O O O O O Si Hf Hf O Hf Hf O O O Hf O Hf O O O O O O O O O O O Hf Hf O O O O O O O O O O O Hf O O O Hf O Hf Hf O Hf O O Hf O Hf Hf O O Hf O O Hf O O Hf Hf O Hf O O O Hf O Hf O O Hf Eu O O O Ti O O O Ti O O Ti O O Ti O O O O Ti Ti O Eu", "tags": "01001000000011111010000110011010001111010101011010101011001001100001111011121212221222222221112211222112122112121211121212221112211121211112122111111111111111111111111", "positions_angstrom": [[1.001, 0.464, 6.31], [0.204, 9.413, 10.415], [0.733, 9.462, 5.684], [10.414, 1.648, 5.969], [4.437, 10.561, 13.078], [9.079, 9.995, 8.648], [3.467, 5.588, 7.523], [7.79, 6.24, 5.322], [2.524, 7.428, 5.697], [0.857, 7.606, 7.635], [3.625, 1.691, 6.774], [9.263, 5.832, 5.905], [0.642, 2.992, 12.204], [5.302, 10.014, 11.855], [8.09, 4.225, 12.468], [1.804, 5.341, 11.816], [7.212, 6.396, 11.664], [1.061, 4.887, 7.872], [9.692, 9.179, 13.23], [0.24, 6.236, 8.265], [2.949, 3.075, 7.261], [9.174, 3.035, 8.002], [0.988, 7.881, 6.033], [8.435, 5.344, 11.37], [4.104, 3.41, 10.606], [4.939, 6.402, 5.374], [7.831, 2.153, 5.944], [10.558, 1.577, 11.714], [0.464, 6.482, 9.822], [4.55, 7.909, 7.454], [4.813, 2.119, 9.967], [6.599, 3.22, 8.002], [0.977, 0.293, 7.916], [2.572, 4.368, 8.135], [1.964, 3.885, 12.518], [0.004, 10.53, 9.229], [0.732, 6.466, 11.406], [7.605, 8.74, 10.386], [10.41, 6.859, 5.313], [5.633, 8.433, 12.103], [3.802, 6.824, 6.489], [7.669, 2.325, 10.199], [9.294, 2.764, 6.378], [8.305, 4.762, 9.835], [5.089, 1.95, 6.106], [6.522, 7.684, 10.987], [3.0, 4.083, 9.638], [7.906, 3.385, 8.979], [0.926, 0.34, 12.36], [3.947, 0.714, 8.007], [6.743, 0.242, 11.659], [9.305, 6.053, 7.529], [0.069, 1.433, 10.081], [6.349, 5.993, 7.484], [5.291, 4.434, 11.009], [7.498, 1.666, 11.676], [7.565, 9.588, 8.978], [6.233, 4.165, 5.547], [1.161, 7.873, 12.092], [6.339, 5.727, 5.878], [6.504, 0.295, 8.752], [4.969, 0.673, 9.249], [0.366, 9.31, 12.065], [2.498, 0.951, 5.862], [7.126, 8.416, 7.959], [6.422, 2.822, 6.415], [9.533, 4.225, 5.653], [9.764, 6.041, 11.919], [5.613, 7.168, 9.756], [3.253, 3.082, 11.946], [4.554, 10.102, 10.398], [5.906, 7.376, 8.189], [3.838, 5.478, 18.309], [2.029, 2.764, 19.492], [2.03, 4.129, 17.978], [9.089, 7.096, 23.18], [5.582, 8.098, 19.503], [2.085, 8.35, 21.595], [4.793, 8.344, 15.193], [2.088, 0.375, 21.79], [3.838, 9.762, 22.079], [5.587, 8.35, 21.597], [0.399, 5.518, 18.319], [0.341, 5.946, 23.603], [3.837, 3.139, 23.55], [9.088, 5.623, 21.794], [0.338, 8.386, 23.552], [5.586, 3.099, 21.594], [7.334, 3.138, 23.549], [7.337, 8.388, 23.555], [3.839, 0.699, 23.604], [3.872, 9.513, 19.761], [3.808, 4.241, 19.936], [7.635, 8.945, 15.617], [3.838, 4.511, 22.079], [0.338, 9.761, 22.082], [0.468, 2.955, 15.904], [3.858, 6.954, 19.833], [0.338, 3.138, 23.548], [7.337, 0.699, 23.608], [2.088, 3.101, 21.594], [7.393, 1.72, 19.752], [0.326, 4.227, 19.96], [3.838, 5.948, 23.606], [1.964, 9.301, 17.859], [9.087, 8.35, 21.597], [5.59, 0.374, 21.79], [0.326, 0.133, 18.193], [7.275, 3.69, 16.026], [5.587, 5.625, 21.79], [8.656, 1.11, 15.003], [7.337, 9.761, 22.084], [9.33, 4.088, 17.868], [2.089, 7.095, 23.177], [5.596, 2.847, 19.475], [9.016, 9.563, 18.29], [7.315, 0.227, 18.401], [9.087, 0.374, 21.794], [2.153, 6.717, 17.967], [5.588, 1.846, 23.177], [7.386, 4.206, 19.914], [9.088, 1.846, 23.179], [5.587, 7.096, 23.18], [7.336, 5.949, 23.604], [5.618, 1.351, 18.033], [9.02, 2.71, 16.113], [0.778, 5.664, 16.116], [0.338, 0.698, 23.604], [2.089, 1.848, 23.177], [10.723, 1.672, 19.616], [3.813, 1.771, 19.646], [3.796, 0.35, 18.117], [7.336, 4.512, 22.079], [5.497, 4.197, 17.956], [0.339, 4.511, 22.078], [10.402, 9.752, 16.141], [2.025, 1.339, 17.987], [3.765, 4.91, 16.263], [9.078, 2.872, 19.524], [2.09, 5.626, 21.787], [9.165, 8.026, 19.523], [3.834, 8.389, 23.549], [9.087, 3.1, 21.595], [2.156, 8.084, 19.534], [1.286, 7.957, 16.085], [5.351, 6.877, 17.849], [8.955, 1.508, 17.723], [7.37, 7.085, 19.587], [5.627, 4.649, 15.766], [9.394, 6.813, 17.856], [0.448, 9.499, 19.917], [9.012, 1.449, 12.21], [6.23, 4.188, 12.559], [6.596, 6.22, 15.858], [3.829, 0.322, 16.116], [1.817, 4.215, 15.862], [7.14, 9.574, 20.013], [5.26, 4.58, 14.024], [9.068, 9.868, 14.884], [5.873, 9.298, 17.777], [2.237, 8.984, 14.482], [0.431, 6.937, 19.816], [6.416, 2.414, 12.648], [3.782, 9.814, 14.64], [6.137, 8.029, 16.26], [2.172, 4.147, 14.086], [7.483, 5.496, 17.999]]}, "run_times": ["melt and quench of 2 cells with the learned potential PET-MAD, 64 runs (167 atoms): 2,162 to 5,588 s each on 4 vCPUs (AMD EPYC, Intel Xeon).", "r²SCAN relaxation in VASP, 128 runs (167 atoms): 905 to 18,581 s each on 16 vCPUs (AMD EPYC, Intel Xeon).", "HSE06 single point in VASP, 4 runs (167 atoms): 1,545 to 2,309 s each on 16 vCPUs (AMD EPYC)."]}